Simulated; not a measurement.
{"material": "amorphous SiO₂/largely crystalline HfO₂ with an oxide layer of 50% Bi and 50% Ge", "family": "dipole layers between amorphous silica and largely crystalline hafnia", "design": {"dopant": "Ge", "codopant": "Bi", "share": 50}, "added_cations_1e14_per_cm2": {"Bi": 3.63, "Ge": 3.63}, "method": "Learned potentials made this structure. NEP89 quenched the two films, and PET-MAD relaxed them, and then, with every mass set to 25 u, melted the middle of the stack at 5000 K, held it at 3200 K for 4.5 ps, cooled it to 1400 K in 9 ps and then to 100 K, and relaxed it. r²SCAN at 500 eV (PAW, Γ point, dipole correction) then relaxed it for up to 12 steps, towards 0.12 eV/Å. Atoms tagged 0 stayed where the potentials put them, and those tagged 2 moved as one body. The undoped stacks' and crystalline oxides' values were calculated beforehand in the DFT code, with the same PAW files. A threshold shift is the vacuum step of a blank, which is the same stack with a layer of HfO₂, less this stack's.", "check_against_measurements": "This method missed its check: for six elements, differences between mean shifts were 0.32 V off, where 0.25 was allowed and predicting no change gives 0.44. That supports a large change's direction, and not its size. The other quantities are unchecked. No measured shift was compared for Bi. No measured shift was compared for Ge.", "limits": "There is no silicon channel, gate metal or fixed charge, and the layer was put at the interface by hand. The potentials have no explicit long-range electrostatics. PET-MAD's energies favour large dipoles more than r²SCAN's do, so it probably exaggerates differences between layers. The slab's free faces can set its gap. The melt's height is fixed by an assumed volume for each oxide, which the added thickness mostly repeats.", "note": "This is one small glass. Its step scatters from glass to glass by 0.6 to 1.2 V, depending on the layer, so only the mean of many is a prediction. A state's shares are as the DFT code divides it among the atoms, and another division would give other shares.", "zero_of_the_shifts": "The blank only adds HfO₂ to HfO₂, which should shift nothing, yet its vacuum step lies 0.26 ± 0.05 V from that of the stack with no layer, for an unknown cause. So the zero of these shifts is unsure by about that much, and those from the blank were mostly more negative than the measured ones.", "threshold_shift_of_all_cells_V": {"mean": -0.493, "standard_error": 0.067, "cells": 128, "mean_from_the_stack_with_no_layer": -0.228}, "r2SCAN": {"vacuum_step_hafnia_less_silica_eV": -0.895, "slab_gap_eV": 3.732, "highest_filled_state_shares": {"O": 0.95, "Si": 0.0, "Hf": 0.05, "Bi": 0.0, "Ge": 0.0}, "lowest_empty_state_shares": {"O": 0.5, "Si": 0.01, "Hf": 0.07, "Bi": 0.18, "Ge": 0.24}, "threshold_shift_V": -0.395, "largest_force_left_eV_per_angstrom": 0.108, "dopants": {"Bi": {"effective_coordination_number": 3.7, "oxygen_bond_angstrom": 2.204, "share_of_its_oxygens_on_Si": 0.12, "share_of_its_oxygens_on_Hf": 0.81}, "Ge": {"effective_coordination_number": 4.2, "oxygen_bond_angstrom": 1.784, "share_of_its_oxygens_on_Si": 0.25, "share_of_its_oxygens_on_Hf": 0.56}}, "Si_O_Si_bridges": 42, "oxygens_on_one_Si": 12, "O_O_bonds": 0}, "structure_from_the_learned_potentials": {"cell_angstrom": [10.5, 10.5, 30.0], "elements": "O Si O Si O O O Si Si Si Si O O O O O O O Si O O O O O O O O Si Si O O O Si Si Si Si O O O O O Si O Si Si O O Si O O O Si Si Si O O Si O O O O O O O O O O Si Si O O Si O O O Hf Hf O O O O Hf Hf O O Hf O O O Hf Hf O Hf O O O O O O Hf Hf Hf O Hf Hf O O O O O O O O O Hf Hf Hf O O O O Hf Hf O O O Hf O O Hf O Hf Hf O Hf O O O O Hf O O O O O Bi O O Bi O O Bi O O O Ge O Ge O Bi O O O Ge Ge O", "tags": "0001110010001000011100110010001011000011000011100001111111001111101111101221112211222212211111211122221112111111111222212222221111212121221222221111111111111111111111", "positions_angstrom": [[5.39, 8.342, 6.112], [2.246, 3.444, 6.196], [2.34, 6.485, 8.18], [4.374, 0.211, 12.23], [9.044, 5.034, 10.987], [5.962, 10.447, 12.574], [1.194, 2.421, 5.479], [0.856, 8.887, 6.695], [7.564, 4.862, 10.318], [4.861, 2.137, 6.811], [2.404, 6.354, 6.551], [0.125, 1.775, 7.804], [9.63, 9.097, 10.814], [1.341, 10.381, 6.257], [5.27, 7.155, 8.428], [6.27, 3.005, 6.823], [5.158, 4.375, 8.671], [3.877, 3.128, 10.634], [3.567, 1.803, 9.776], [3.457, 7.309, 17.688], [3.773, 2.955, 5.904], [7.704, 4.504, 8.707], [7.864, 7.731, 12.298], [2.852, 6.746, 13.017], [3.962, 6.274, 6.183], [1.108, 8.76, 8.292], [2.406, 7.579, 10.544], [6.443, 4.4, 7.676], [5.823, 9.786, 6.726], [7.312, 9.922, 6.137], [7.805, 0.384, 10.796], [1.628, 7.661, 5.956], [4.75, 6.286, 17.304], [7.509, 2.228, 14.91], [0.986, 2.712, 8.784], [5.941, 8.342, 9.284], [6.418, 5.698, 6.684], [5.719, 9.681, 8.355], [3.762, 1.292, 13.263], [1.355, 5.267, 11.375], [4.353, 1.982, 8.362], [0.433, 1.247, 6.3], [5.031, 0.62, 6.253], [8.786, 10.09, 6.69], [9.215, 8.618, 12.343], [5.472, 8.363, 10.824], [3.562, 9.324, 12.457], [1.553, 7.498, 9.194], [9.752, 8.802, 6.427], [9.444, 0.815, 5.838], [1.853, 4.984, 5.861], [2.68, 6.247, 11.482], [0.059, 5.232, 10.358], [6.392, 7.373, 11.762], [4.142, 0.575, 10.654], [1.025, 5.426, 14.576], [7.5, 0.442, 12.428], [6.385, 3.871, 10.908], [0.121, 3.906, 9.431], [8.699, 10.322, 8.305], [7.567, 8.403, 9.459], [5.52, 7.19, 13.12], [6.728, 6.217, 10.67], [0.172, 6.637, 9.557], [1.92, 1.752, 9.726], [2.088, 3.343, 7.795], [4.072, 5.576, 10.942], [8.465, 9.723, 9.804], [4.892, 4.309, 10.293], [3.826, 8.786, 15.039], [8.668, 9.976, 13.102], [5.295, 6.881, 6.826], [6.125, 8.896, 18.752], [7.767, 0.605, 24.517], [7.439, 9.355, 22.704], [4.702, 5.857, 20.483], [4.84, 9.278, 20.385], [2.957, 2.45, 18.218], [10.208, 0.61, 24.466], [4.91, 9.362, 22.508], [2.883, 2.934, 15.358], [4.607, 2.764, 16.825], [1.076, 4.105, 22.993], [2.516, 4.104, 24.519], [4.957, 7.61, 24.466], [8.912, 5.855, 24.093], [8.756, 7.897, 20.811], [7.767, 4.105, 24.521], [2.189, 2.355, 22.705], [9.811, 2.324, 20.399], [10.089, 9.486, 20.363], [5.593, 7.356, 16.431], [7.208, 4.328, 19.0], [5.948, 0.423, 20.706], [2.517, 0.604, 24.519], [8.229, 1.172, 15.959], [8.106, 6.246, 19.178], [8.82, 0.58, 20.318], [7.439, 2.356, 22.706], [3.661, 5.854, 24.094], [3.662, 9.354, 24.093], [6.326, 4.107, 22.994], [0.604, 5.927, 18.912], [9.754, 5.998, 20.446], [9.736, 2.338, 16.841], [2.189, 9.355, 22.704], [0.775, 7.576, 20.89], [3.046, 5.274, 19.553], [0.086, 0.464, 17.039], [8.809, 4.163, 20.445], [2.76, 0.13, 16.591], [6.075, 4.402, 20.782], [0.597, 8.163, 15.844], [6.123, 7.577, 20.825], [1.671, 3.993, 18.89], [1.075, 0.605, 22.993], [8.913, 2.356, 24.094], [10.208, 4.11, 24.463], [10.162, 2.362, 22.509], [5.83, 2.838, 18.413], [7.767, 7.605, 24.518], [1.076, 7.605, 22.991], [8.912, 9.355, 24.093], [2.516, 7.604, 24.517], [10.16, 9.364, 22.507], [10.16, 5.864, 22.507], [1.882, 0.555, 18.353], [8.517, 2.653, 18.486], [5.572, 5.944, 18.689], [2.026, 7.389, 19.226], [2.189, 5.854, 22.704], [4.431, 9.242, 16.927], [6.326, 7.605, 22.993], [3.594, 9.908, 18.913], [6.326, 0.605, 22.992], [5.328, 0.525, 16.993], [7.439, 5.854, 22.707], [10.208, 7.61, 24.464], [3.527, 7.65, 20.55], [3.662, 2.354, 24.095], [4.911, 2.361, 22.51], [4.957, 4.109, 24.466], [4.957, 0.607, 24.465], [4.91, 5.864, 22.509], [0.496, 2.189, 18.739], [2.158, 0.876, 14.604], [10.372, 7.805, 13.141], [8.518, 3.507, 15.181], [7.287, 5.354, 15.199], [7.366, 4.868, 17.121], [0.859, 3.927, 20.742], [9.337, 9.285, 16.472], [8.943, 6.666, 15.333], [7.606, 1.791, 13.327], [6.017, 2.689, 15.345], [7.5, 7.88, 19.485], [0.407, 2.443, 14.972], [1.353, 3.89, 15.375], [0.678, 4.022, 17.01], [6.862, 0.866, 18.717], [0.883, 0.6, 20.786], [8.8, 8.933, 18.568], [1.039, 9.168, 18.852], [0.059, 6.92, 14.722], [3.983, 8.005, 13.509], [4.339, 4.82, 16.719]]}, "structure_after_r2SCAN": {"cell_angstrom": [10.5, 10.5, 30.0], "elements": "O Si O Si O O O Si Si Si Si O O O O O O O Si O O O O O O O O Si Si O O O Si Si Si Si O O O O O Si O Si Si O O Si O O O Si Si Si O O Si O O O O O O O O O O Si Si O O Si O O O Hf Hf O O O O Hf Hf O O Hf O O O Hf Hf O Hf O O O O O O Hf Hf Hf O Hf Hf O O O O O O O O O Hf Hf Hf O O O O Hf Hf O O O Hf O O Hf O Hf Hf O Hf O O O O Hf O O O O O Bi O O Bi O O Bi O O O Ge O Ge O Bi O O O Ge Ge O", "tags": "0001110010001000011100110010001011000011000011100001111111001111101111101221112211222212211111211122221112111111111222212222221111212121221222221111111111111111111111", "positions_angstrom": [[5.39, 8.342, 6.112], [2.246, 3.444, 6.196], [2.34, 6.485, 8.18], [4.36, 0.164, 12.161], [9.044, 5.039, 10.978], [5.93, 10.372, 12.57], [1.194, 2.421, 5.479], [0.856, 8.887, 6.695], [7.564, 4.869, 10.316], [4.861, 2.137, 6.811], [2.404, 6.354, 6.551], [0.125, 1.775, 7.804], [9.63, 9.142, 10.748], [1.341, 10.381, 6.257], [5.27, 7.155, 8.428], [6.27, 3.005, 6.823], [5.158, 4.375, 8.671], [3.88, 3.12, 10.636], [3.568, 1.804, 9.768], [3.22, 7.456, 17.331], [3.773, 2.955, 5.904], [7.704, 4.504, 8.707], [7.856, 7.797, 12.25], [2.859, 6.707, 12.989], [3.962, 6.274, 6.183], [1.108, 8.76, 8.292], [2.408, 7.563, 10.535], [6.443, 4.4, 7.676], [5.823, 9.786, 6.726], [7.312, 9.922, 6.137], [7.701, 0.33, 10.712], [1.628, 7.661, 5.956], [4.487, 6.42, 16.906], [7.305, 2.348, 14.625], [0.986, 2.712, 8.784], [5.941, 8.342, 9.284], [6.418, 5.698, 6.684], [5.719, 9.681, 8.355], [3.734, 1.233, 13.187], [1.366, 5.245, 11.336], [4.353, 1.982, 8.362], [0.433, 1.247, 6.3], [5.031, 0.62, 6.253], [8.786, 10.09, 6.69], [9.204, 8.683, 12.268], [5.474, 8.375, 10.806], [3.528, 9.281, 12.268], [1.553, 7.498, 9.194], [9.752, 8.802, 6.427], [9.444, 0.815, 5.838], [1.853, 4.984, 5.861], [2.683, 6.222, 11.456], [0.056, 5.236, 10.347], [6.386, 7.401, 11.749], [4.186, 0.57, 10.593], [0.834, 5.441, 14.218], [7.432, 0.437, 12.332], [6.39, 3.869, 10.896], [0.121, 3.906, 9.431], [8.699, 10.322, 8.305], [7.57, 8.359, 9.412], [5.501, 7.25, 13.096], [6.732, 6.216, 10.696], [0.165, 6.641, 9.544], [1.92, 1.758, 9.731], [2.088, 3.343, 7.795], [4.081, 5.57, 10.923], [8.433, 9.699, 9.762], [4.896, 4.298, 10.291], [3.565, 8.968, 14.809], [8.651, 10.045, 13.025], [5.295, 6.881, 6.826], [5.802, 9.03, 18.32], [7.503, 0.787, 24.108], [7.175, 9.537, 22.295], [4.43, 6.035, 20.081], [4.564, 9.448, 20.011], [2.706, 2.599, 17.846], [9.944, 0.792, 24.057], [4.646, 9.543, 22.099], [2.686, 2.989, 14.982], [4.351, 2.869, 16.447], [0.812, 4.286, 22.584], [2.252, 4.285, 24.11], [4.693, 7.791, 24.057], [8.648, 6.037, 23.684], [8.477, 8.071, 20.419], [7.503, 4.286, 24.112], [1.925, 2.536, 22.296], [9.54, 2.518, 20.01], [9.804, 9.647, 19.97], [5.335, 7.473, 16.023], [6.94, 4.492, 18.638], [5.68, 0.593, 20.291], [2.253, 0.786, 24.11], [7.966, 1.28, 15.687], [7.843, 6.423, 18.774], [8.572, 0.759, 19.968], [7.175, 2.538, 22.296], [3.397, 6.036, 23.685], [3.398, 9.535, 23.684], [6.062, 4.288, 22.585], [0.339, 6.076, 18.51], [9.489, 6.178, 20.045], [9.5, 2.465, 16.494], [1.925, 9.537, 22.295], [0.503, 7.74, 20.481], [2.784, 5.432, 19.171], [-0.177, 0.586, 16.728], [8.545, 4.353, 20.071], [2.474, 0.244, 16.285], [5.803, 4.578, 20.394], [0.451, 8.106, 15.758], [5.864, 7.763, 20.414], [1.429, 4.15, 18.501], [0.812, 0.787, 22.584], [8.649, 2.537, 23.685], [9.944, 4.292, 24.054], [9.898, 2.544, 22.1], [5.58, 3.003, 18.045], [7.503, 7.786, 24.109], [0.813, 7.787, 22.582], [8.648, 9.536, 23.684], [2.252, 7.785, 24.108], [9.897, 9.546, 22.098], [9.896, 6.046, 22.098], [1.588, 0.721, 18.06], [8.265, 2.81, 18.142], [5.313, 6.092, 18.295], [1.748, 7.539, 18.822], [1.925, 6.035, 22.295], [4.211, 9.401, 16.666], [6.062, 7.787, 22.584], [3.307, 10.081, 18.572], [6.062, 0.786, 22.583], [5.019, 0.743, 16.634], [7.175, 6.036, 22.298], [9.944, 7.792, 24.054], [3.258, 7.816, 20.146], [3.398, 2.536, 23.686], [4.647, 2.542, 22.101], [4.693, 4.291, 24.056], [4.694, 0.788, 24.056], [4.646, 6.045, 22.1], [0.232, 2.373, 18.36], [1.965, 0.849, 14.294], [10.385, 7.892, 13.022], [8.347, 3.601, 14.888], [7.092, 5.45, 14.848], [7.139, 4.995, 16.762], [0.605, 4.09, 20.348], [9.183, 9.352, 16.14], [8.77, 6.735, 15.025], [7.485, 1.868, 13.066], [5.823, 2.868, 14.991], [7.213, 8.045, 19.083], [0.21, 2.459, 14.658], [1.161, 3.908, 15.013], [0.462, 4.159, 16.619], [6.612, 1.054, 18.323], [0.661, 0.752, 20.332], [8.492, 9.115, 18.186], [0.746, 9.302, 18.454], [-0.065, 6.928, 14.559], [3.925, 8.032, 13.412], [4.069, 4.955, 16.338]]}, "run_times": ["melt and quench of 2 cells with the learned potential PET-MAD, 64 runs (166 atoms): 2,166 to 7,622 s each on 4 vCPUs (AMD EPYC, Intel Xeon).", "r²SCAN relaxation, 128 runs (166 atoms): 136 to 1,329 s each on 16 vCPUs (AMD EPYC, Intel Xeon).", "HSE06 single point, 4 runs (166 atoms): 404 to 640 s each on 16 vCPUs (AMD EPYC, Intel Xeon)."]}